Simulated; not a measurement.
{"formula": "GeSi3", "space_group": "P-4m2", "property": "a dopant's or impurity's charge states, levels and formation energy", "of": {"defect": "interstitial N"}, "series": ["Guests between the atoms in GeSi3 (P-4m2)", "N between the atoms in different crystals"], "results": {"r²SCAN": {"method": {"name": "r²SCAN supercell at one k-point, searched from several starting structures in PBEsol, corrected for its size, and set against HSE06's band edges, with the energies of the states that are stable or nearly so from a larger supercell of 96 atoms at four k-points", "program": "VASP 6.6.1 for the supercells and the alignment of the band edges, and our DFT code for the host's permittivities, gap in HSE06 and competing phases, with our own scripts for the search, the relaxations and the size correction", "known_error": "As it's run here, against 10 measured levels of interstitials (all in Si or Ge), this method was 0.08 eV off on average, or 7% of the gap (18% at worst), where guessing mid-gap is 27% off. Any that it didn't find in the gap (2) count as at its edge. That passed our mark. For impurities of all sorts it missed our pass mark in Ge, since it lacked over a fifth of the levels and it often mistook the change from one guest to another: 29 levels were 24% of the gap off on average, and mostly too high. The tests of the method as it's run here weren't blind: the calculation, and our rules for which values count, were refined after results on those cases had been seen, though nothing was fitted to them. Formation energies were checked only for 8 interstitial 3d metals in Si, and were 0.43 eV (16%) from measured ones on average, and mostly too low.", "formation_energies": "They are VASP's, all raised by 0.11 eV, which is our DFT code's difference from it on single points at a charge of 0, each with its own elements. That is because VASP's PAW files here are lighter."}, "values": {"host_band_gap_in_HSE06_eV": 0.92, "stable_charges": [1, 0, -1], "transition_levels": [{"charges": "+1/0", "above_valence_band_eV": 0.12, "below_conduction_band_eV": 0.8}, {"charges": "0/-1", "below_conduction_band_eV": 0.19}], "formation_energy_with_fermi_level_at_valence_band_top_eV": {"+1": 3.25, "0": 3.37, "-1": 4.1}, "formation_energy_with_fermi_level_in_mid_gap_eV": 3.37, "growth_for_these_energies": {"favours_the_defect": "most", "chemical_potentials_from_elements_at_0_K_eV": {"N": -2.23}, "in_equilibrium_with": ["the phases into which the crystal would decompose, in its place", "elemental Si", "solid Si₃N₄ from the Materials Project"]}, "unpaired_electrons": {"+1": 0, "0": 1, "-1": 0}}, "bader_charges": {"method": "Bader's partition of r²SCAN's density in our DFT code, on VASP's structures and spins, in units of e. They are usually much smaller than formal charges.", "doubt": "For this defect, or for many in silicon, our DFT code warned of the partition, or left some electrons in basins without a nucleus. So all these charges may be far off.", "by_the_cell's_charge": {"+1": {"guest": -2.41, "nearest_neighbours": [{"element": "Si", "count": 3, "mean_charge": 0.84, "in_the_perfect_crystal": 0.08}]}, "0": {"guest": -2.41, "nearest_neighbours": [{"element": "Si", "count": 3, "mean_charge": 0.72, "in_the_perfect_crystal": 0.13}]}, "−1": {"guest": -2.2, "nearest_neighbours": [{"element": "Si", "count": 2, "mean_charge": 1.38, "in_the_perfect_crystal": 0.1}]}}}, "second_code": {"method": "Our DFT code repeated the stable states in r²SCAN as single points on VASP's structures and spins, with its own PAW files and its own energies of the elements. It then searched each for a lower electronic state, with the spin free and the atoms held. The structures, the band edges, any change in a larger supercell and any hydrogen-like estimate are taken from the first calculation, so those aren't checked.", "levels_above_valence_band": {"(+1/0)": {"VASP_eV": 0.12, "dft_eV": 0.15, "difference_as_percent_of_the_gap": 3.4}, "(0/−1)": {"dft_eV": 0.72, "difference_as_percent_of_the_gap": -1.7}}, "formation_energy_from_the_elements_in_mid_gap": {"VASP_eV": 1.02, "dft_eV": 1.14, "difference_as_percent": 11.0}, "search_by_charge": {"+1": "It found no state more than 0.05 eV lower.", "0": "It found no state more than 0.05 eV lower.", "−1": "It found no state more than 0.05 eV lower."}}, "g0w0": {"method": "Our DFT code ran G₀W₀ from r²SCAN, without spin–orbit coupling, on the host's own cell, with a k-mesh of 4×4×3, and on the defect's closed shells, with the supercell's 48 sites and one k-point. A closed shell's quasiparticle gives the level with the atoms held, and our own code corrects that for the cell's size, taking its charge as a point. VASP's energy of the relaxation that follows is added where an electron leaves, and subtracted where one arrives. A level that takes several electrons at once is the mean of its steps. These levels weren't converged in the cell's size or checked against measurements, and a d or f level can depend strongly on the functional from which G₀W₀ starts.", "host's_gap_eV": 1.05, "levels": {"(+1/0)": {"r²SCAN's_level_as_percent_of_HSE06's_gap": 13, "G₀W₀'s_level_above_its_valence_band_eV": 0.21, "as_percent_of_its_gap": 20, "steps": [{"from_charge": 1, "to_charge": 0, "G₀W₀'s_level_with_the_atoms_held_eV": 0.72, "r²SCAN's_relaxation_energy_eV": 0.41, "doubt": "Relaxed from its copy nearest the initial structure, the final state lies 0.09 eV higher in this supercell, so the relaxation energy is unsure by at least that difference.", "change_in_a_larger_supercell_eV": -0.1}]}, "(0/−1)": {"r²SCAN's_level_as_percent_of_HSE06's_gap": 79, "G₀W₀'s_level_above_its_valence_band_eV": 0.77, "as_percent_of_its_gap": 73, "steps": [{"from_charge": -1, "to_charge": 0, "G₀W₀'s_level_with_the_atoms_held_eV": 0.23, "r²SCAN's_relaxation_energy_eV": 0.5, "doubt": "Relaxed from its copy nearest the initial structure, the final state lies 0.18 eV higher in this supercell, so the relaxation energy is unsure by at least that difference.", "change_in_a_larger_supercell_eV": 0.04}]}}}}, "HSE06": {"method": {"name": "HSE06 supercell at one k-point, with the atoms relaxed from where r²SCAN left them after a search in PBEsol, and corrected for its size, with r²SCAN's changes of energy in a larger supercell of 96 atoms at four k-points", "program": "Our DFT code, after the semilocal runs in VASP 6.6.1, with our own scripts for the search, the relaxations and the size correction", "known_error": "As it's run here, against 9 measured levels of interstitials (all in Si or Ge), this method was 0.13 eV off on average, or 12% of the gap (28% at worst), where guessing mid-gap is 26% off. Any that it didn't find in the gap (2) count as at its edge. That missed our pass mark, since it lacked over a fifth of the levels. It gave no value for 1 more. For impurities of all sorts it missed our pass mark in Ge, since it lacked over a fifth of the levels and it often mistook the change from one guest to another: 30 levels were 24% of the gap off on average, and mostly too high. The tests of the method as it's run here weren't blind: the calculation, and our rules for which values count, were refined after results on those cases had been seen, though nothing was fitted to them."}, "values": {"host_band_gap_eV": 0.91, "stable_charges": [1, 0, -1], "transition_levels": [{"charges": "+1/0", "above_valence_band_eV": 0.13, "below_conduction_band_eV": 0.78}, {"charges": "0/-1", "above_valence_band_eV": 0.76, "below_conduction_band_eV": 0.15}]}}, "DD-RSH-CAM": {"method": {"name": "DD-RSH-CAM supercell at one k-point, with the atoms relaxed from where r²SCAN left them after a search in PBEsol, and corrected for its size, with r²SCAN's changes of energy in a larger supercell of 96 atoms at four k-points", "program": "Our DFT code, after the semilocal runs in VASP 6.6.1, with our own scripts for the search, the relaxations and the size correction", "known_error": "As it's run here, against 9 measured levels of interstitials (all in Si or Ge), this method was 0.23 eV off on average, or 20% of the gap (54% at worst), and mostly too high, where guessing mid-gap is 26% off. Any that it didn't find in the gap (2) count as at its edge. That missed our pass mark, since it lacked over a fifth of the levels. It gave no value for 1 more. For impurities of all sorts it missed our pass mark in Ge, since it lacked over a fifth of the levels and it often mistook the change from one guest to another: 30 levels were 23% of the gap off on average, and mostly too high. The tests of the method as it's run here weren't blind: the calculation, and our rules for which values count, were refined after results on those cases had been seen, though nothing was fitted to them."}, "values": {"host_band_gap_eV": 0.86, "stable_charges": [1, 0, -1], "transition_levels": [{"charges": "+1/0", "above_valence_band_eV": 0.08, "below_conduction_band_eV": 0.78}, {"charges": "0/-1", "above_valence_band_eV": 0.79, "below_conduction_band_eV": 0.07}]}}}, "formation_energy_from_the_elements_in_mid_gap": {"about": "The guest comes from its element at 0 K, and any atom that it replaces returns to its own, so no compound limits their chemical potentials. The Fermi level is in the middle of HSE06's gap, and each method has its own lowest charge there. The elements have r²SCAN's structures and magnetic orders in each method, but for weak moments and moves worth under 0.05 eV, and any change that r²SCAN found in a larger supercell is added in each. Unless it's noted otherwise, the r²SCAN and rev-vdW-DF2 values are VASP's, shifted by our DFT code's difference from it on single points in r²SCAN. The HSE06 value comes from the same code and supercells as its levels, with no dispersion forces. The rev-vdW-DF2 value comes from single points in VASP on r²SCAN's structures and spins, at each charge within 0.5 eV of the lowest in r²SCAN. HSE06's and rev-vdW-DF2's formation energies haven't been checked against measurements.", "r²SCAN": {"program": "VASP, shifted towards our DFT code", "charge": 0, "energy_eV": 1.14}, "HSE06": {"program": "our DFT code", "charge": 0, "energy_eV": 1.35, "by_charge_with_fermi_level_at_valence_band_top_eV": {"+1": 1.22, "0": 1.35, "−1": 2.11}}, "rev-vdW-DF2": {"program": "VASP, shifted towards our DFT code", "charge": 0, "energy_eV": 1.03}, "agreement": {"on_the_sign": "they agree", "spread_eV": 0.32, "spread_as_percent_of_the_mean_size": 27}}, "explaining_quantities": {"about": "These are for the first supercell, and the charges that came out stable, except those whose energy is only an estimate. Each functional relaxes from the last one's structure, and stops once it's predicted to gain under 8 meV more (16 in r²SCAN, after its first step), so distances may be a few hundredths of an Å off its own minimum, or still the last one's. One k-point can split bonds that should be equal, by as much as 6% for a soft centre in a narrow gap, and so a splitting of that size doesn't show a real distortion. A guest's move off its site may be false too. Orbitals are Kohn–Sham ones at the supercell's one k-point, which misses the band edges, and count from that functional's own valence-band top with no correction for the cell's charge, so they aren't transition levels. The nearest atoms needn't all be bonded.", "host_band_edges_on_r²SCAN's_structure_with_the_mean_potentials_aligned": {"r²SCAN": {"valence_band_top_eV": 0.0, "conduction_band_bottom_eV": 0.57}, "HSE06": {"valence_band_top_eV": -0.23, "conduction_band_bottom_eV": 0.69}}, "host_static_permittivity_in_r²SCAN_principal_values": [12.4, 12.4, 12.4], "r²SCAN": {"moments_and_shares": "within VASP's atomic spheres", "by_charge": {"+1": {"nearest_atoms_Å": {"Si": [1.72, 1.78, 1.78, 3.27]}, "largest_move_of_a_host_atom_Å": 0.65, "the_cell's_moment_μB": 0, "highest_filled_orbital": {"eV": -0.47, "percent_on_the_guest": 2}, "lowest_empty_orbital": {"eV": 0.6, "percent_on_the_guest": 3}}, "0": {"nearest_atoms_Å": {"Si": [1.74, 1.77, 1.78], "Ge": [3.26]}, "largest_move_of_a_host_atom_Å": 0.74, "the_cell's_moment_μB": 1, "moment_on_the_guest_μB": 0.02, "highest_filled_orbital": {"eV": 0.04, "percent_on_the_guest": 3}, "lowest_empty_orbital": {"eV": 0.78, "percent_on_the_guest": 3}}, "-1": {"nearest_atoms_Å": {"Si": [1.64, 1.65, 2.71], "Ge": [2.9]}, "largest_move_of_a_host_atom_Å": 0.37, "the_cell's_moment_μB": 0, "highest_filled_orbital": {"eV": -0.13, "percent_on_the_guest": 37}, "lowest_empty_orbital": {"eV": 1.17, "percent_on_the_guest": 1}}}}, "HSE06": {"moments_and_shares": "Hirshfeld's and Voronoi's, in our DFT code", "by_charge": {"+1": {"nearest_atoms_Å": {"Si": [1.71, 1.78, 1.78, 3.28]}, "largest_move_of_a_host_atom_Å": 0.64, "the_cell's_moment_μB": 0, "highest_filled_orbital": {"eV": -0.5, "percent_on_the_guest": 1}, "lowest_empty_orbital": {"eV": 0.97, "percent_on_the_guest": 3}}, "0": {"nearest_atoms_Å": {"Si": [1.74, 1.76, 1.77], "Ge": [3.26]}, "the_cell's_moment_μB": 1, "moment_on_the_guest_μB": 0.03, "highest_filled_orbital": {"eV": 0.11, "percent_on_the_guest": 2}, "lowest_empty_orbital": {"eV": 1.12, "percent_on_the_guest": 2}}, "-1": {"nearest_atoms_Å": {"Si": [1.64, 1.64, 2.71], "Ge": [2.92]}, "largest_move_of_a_host_atom_Å": 0.37, "the_cell's_moment_μB": 0, "highest_filled_orbital": {"eV": -0.21, "percent_on_the_guest": 25}, "lowest_empty_orbital": {"eV": 1.55, "percent_on_the_guest": 1}}}}, "DD-RSH-CAM": {"moments_and_shares": "Hirshfeld's and Voronoi's, in our DFT code", "by_charge": {"+1": {"nearest_atoms_Å": {"Si": [1.71, 1.78, 1.78, 3.28]}, "largest_move_of_a_host_atom_Å": 0.64, "the_cell's_moment_μB": 0, "highest_filled_orbital": {"eV": -0.49, "percent_on_the_guest": 1}, "lowest_empty_orbital": {"eV": 0.94, "percent_on_the_guest": 2}}, "0": {"nearest_atoms_Å": {"Si": [1.74, 1.76, 1.77], "Ge": [3.26]}, "the_cell's_moment_μB": 1, "moment_on_the_guest_μB": 0.03, "highest_filled_orbital": {"eV": 0.1, "percent_on_the_guest": 2}, "lowest_empty_orbital": {"eV": 1.03, "percent_on_the_guest": 2}}, "-1": {"nearest_atoms_Å": {"Si": [1.64, 1.64, 2.71], "Ge": [2.92]}, "largest_move_of_a_host_atom_Å": 0.37, "the_cell's_moment_μB": 0, "highest_filled_orbital": {"eV": -0.24, "percent_on_the_guest": 21}, "lowest_empty_orbital": {"eV": 1.49, "percent_on_the_guest": 1}}}}}, "structure": {"host": {"relaxed_in": "r²SCAN", "relaxed_by": "our DFT code", "cell": {"a": 3.886, "c": 5.493}, "sites": [["Ge", "1a", 0, 0, 0], ["Si", "1c", 0.5, 0.5, 0.5], ["Si", "2g", 0, 0.5, 0.2549]], "starting_structure": "an ordered model of a disordered alloy, made by putting other elements into a structure from the Materials Project or the Crystallography Open Database and relaxing it with the learned potential PET-OMat"}, "defect_in_r²SCAN": {"supercell_vectors_Å": [[-3.886, -7.771, -5.493], [3.886, -7.771, 5.493], [-7.771, 3.886, 5.493]], "the_16_nearest_atoms_from_the_guest_by_charge_Å": {"+1": [["Si", 0.03, 0.0, 1.72], ["Si", 0.01, -1.7, -0.53], ["Si", 0.02, 1.7, -0.53], ["Si", -1.98, 1.96, -1.72], ["Si", 2.02, -1.95, -1.69], ["Si", 2.03, 1.94, -1.7], ["Si", -1.99, -1.98, -1.71], ["Ge", -2.08, 0.0, 2.68], ["Ge", 2.14, 0.03, 2.7], ["Ge", -1.96, -0.02, -3.06], ["Ge", 2.0, -0.01, -3.08], ["Si", 0.02, -3.62, 1.07], ["Si", 0.03, 3.63, 1.05], ["Si", -3.84, -0.01, 1.04], ["Si", 3.9, 0.03, 1.08], ["Si", -3.84, 1.95, -0.29]], "0": [["Si", -1.02, -1.39, -0.25], ["Si", -0.5, 1.23, 1.17], ["Si", 1.27, -0.42, -1.17], ["Ge", 1.26, 1.21, 2.76], ["Si", -0.77, 3.18, -0.07], ["Ge", 1.24, 1.32, -2.78], ["Si", -2.92, -0.82, -1.4], ["Si", 3.26, -0.73, 0.0], ["Si", -0.83, -2.91, 1.45], ["Si", 3.2, 1.22, 1.36], ["Si", 1.2, 3.25, -1.35], ["Ge", 1.11, -2.49, -2.53], ["Ge", -2.57, 1.1, 2.59], ["Ge", -2.7, 1.16, -2.74], ["Ge", 1.18, -2.7, 2.73], ["Si", 3.14, -2.66, 1.34]], "-1": [["Si", -0.14, -0.93, -1.35], ["Si", -0.16, 1.59, 0.41], ["Si", -0.15, -2.71, 0.12], ["Ge", 1.8, 1.52, 1.68], ["Ge", -2.17, 1.49, 1.65], ["Si", 1.79, -0.67, -2.64], ["Si", -2.11, -0.64, -2.61], ["Ge", 1.75, -2.52, 1.54], ["Si", 1.76, -0.55, 2.91], ["Si", -0.19, 3.29, -1.2], ["Ge", -2.09, -2.51, 1.52], ["Si", -2.09, -0.55, 2.91], ["Si", 3.64, -0.55, -1.15], ["Si", 3.65, 1.39, 0.18], ["Si", -4.02, 1.35, 0.11], ["Si", -4.02, -0.6, -1.22]]}}}, "notes": {"on all the methods": ["Charges from +1 to −3 were calculated, in a supercell of 48 atoms whose images lie 10.3 Å apart. There, at one mean-value k-point, away from Γ, VASP relaxed 80 defect structures with PBEsol, and then, with r²SCAN, the best at each charge that the defect held. A relaxation stops, often at its first step in the second functional, once it is predicted to gain under 4 meV more in the first or 8 meV in the second (16 after its first step), and that gain is counted. One that runs out of steps may have up to 50 meV left. The size correction (after Kumagai and Oba) uses a static permittivity of 12.4. Of the structures in PBEsol, 36 began from random places, at charges of +1, 0 and −1, and two of these came to no usable end. Where PBEsol left other forms near the best there, the lowest few were relaxed in r²SCAN too. Last, five in PBEsol began from the best structure of a nearby charge. That stage, with its finds carried to nearby charges, lowered the first supercell's own state by 0.18 eV at 0 and 0.16 eV at −1. Since the first supercell's size can decide between close structures, three more of them, at charges of +1 and −1, were relaxed in r²SCAN in a larger one too. No clearly lower state came of that.", "Only its likeliest places and some random ones were calculated, so a lower one may have been missed.", "A guest that takes a host atom's site, and leaves that atom between the others, can count as this defect too, but the search often misses such forms. The values aren't compared with those of the two as separate defects, which may cost less.", "Only the nearest neighbours are listed, so longer bonds may be left out.", "Every value leaves out spin–orbit coupling, which in r²SCAN narrows the host's gap by 0.04 eV (7%).", "The host was relaxed with its symmetry kept. On a coarser k-mesh that both codes took, VASP's gap with the supercell's PAW files differs from our DFT code's in HSE06 by +0.010 eV (+1.1%), and in DD-RSH-CAM by +0.031 eV (+3.5%).", "DD-RSH-CAM's share of exact exchange comes from the electronic permittivity in r²SCAN, and wasn't made self-consistent. Fitted to the screening in the random-phase approximation on r²SCAN's bands, its inverse range is 1.23 Å⁻¹.", "The search can still miss a lower structure. In 91 settled defects of a random sample, twelve further random starting structures at each charge that they held lowered the least energy at some Fermi level by over 0.1 eV in 11, in r²SCAN's first supercell. The median of those falls was 0.4 eV (17% of the gap), and the largest 1.9 eV. Counting unstable charges too, 27 of 424 states fell by over 0.1 eV. This record's values include no such further random structures.", "At a charge of 0 and −1, the stage with random starts replaced the search's earlier state, for a gain of under 0.5 eV. That earlier state may not have gone on to any larger supercell or hybrid, where it could be the lower. ", "To scale any error here, 0.1 eV is 11% of this crystal's gap in HSE06. The tests and other runs of ours that the methods' notes cite mostly used earlier builds of the programs."], "on r²SCAN": ["Aligned by the mean electrostatic potential, HSE06's valence-band top lies 0.23 eV below r²SCAN's, and its conduction-band bottom 0.12 eV above r²SCAN's, whose gap is 0.57 eV with the supercell's settings. Unless it is said below, a deep level stays put while those edges move, so its depth changes by that edge's shift.", "With r²SCAN, VASP also relaxed the states that are stable or nearly so in a larger supercell, of 96 atoms whose images lie 13.5 Å apart, and corrected them likewise. That changed their energies by +0.23 eV at +1, +0.13 eV at 0 and +0.17 eV at −1. In that cell they and the perfect crystal were last relaxed with four k-points in place of one, which by itself changed their energies by up to 0.09 eV. The results include those changes, while the structures and the relaxation that follows a capture are the first cell's. Any other charge takes the change of the nearest one that was repeated. Counting from the valence-band top, the first cell alone gave (+1/0) at 0.23 eV; (0/−1) at 0.69 eV. A still larger cell might move (+1/0) and the formation energy by up to as much again, either way.", "At a charge of −1, it has 2 Si at 1.64 Å. At a charge of 0, with one unpaired electron and 46% of the atoms' spin on one Si, it has 3 Si at 1.74 to 1.78 Å, and one Si atom has moved 0.7 Å away from it. At a charge of +1, it has 3 Si at 1.72 to 1.78 Å.", "These energies put the crystal 8 meV per atom above its competing phases of other formulas, which is within the functional's error, so it is taken as level with them, which narrows the chemical potentials' range or fixes them. From its element at 0 K, whatever else that would form, it costs 2.23 eV less.", "At a charge of −1 the defect can capture a hole from the valence-band top, which frees 0.73 eV. Its luminescence isn't settled, since in one parabola the forces would account for under half of the relaxation within the cell (as where a bond forms or breaks, or more rarely where one k-point sets the two states' unlike orientations apart in energy). The atoms then rearrange, by 9.4 amu^½ Å in mass-weighted distance. An atom moves by 1.5 Å or more, even to the nearest copy of the final structure. Any error in HSE06's gap passes into these energies. The two charges' structures weren't found in matching places and orientations, and copies that are alike in the crystal can differ in energy in this supercell at its one k-point. So the final state was relaxed again from its copy nearest the initial structure, and ended 0.18 eV higher.", "With the Fermi level at the valence-band top, the formation energy is 7.19 eV at a charge of −2 and 8.33 eV at −3. By these runs those charges are never stable, and in a larger cell the defect may not keep them.", "N₂ is taken as no richer than at 1000 K and 1 bar, and all else is at 0 K.", "The level (+1/0) lies inside r²SCAN's own valence band, and would leave the gap if it moved with that edge to HSE06's.", "The chemical potentials rest on energies at 0 K in r²SCAN, by our DFT code, of the elements, the host and any competing phases, each relaxed within its symmetry and searched for lower magnetic states in small cells. Those phases were picked from lists of known and predicted crystals by earlier calculations and learned potentials' estimates, so one may have been missed. Unmeasured cells that seem to be only the host with a little of the guest weren't counted."], "on HSE06": ["Our DFT code then relaxed the perfect cell and five of the defect's structures in HSE06, on the same lattice. The perfect cell's atoms hardly moved. The valence-band top and the gap of 0.91 eV are HSE06's by our DFT code for the crystal's own cell, whose atoms were relaxed likewise, but on a k-mesh and with its symmetry kept. That narrowed the gap by 0.01 eV.", "At each structure's end our DFT code searched for a lower electronic state, with the net spin free. The atoms were held in that search, so it can miss a state that is lower only once they have moved. For the states that count it found none more than 0.03 eV lower.", "With r²SCAN, VASP also relaxed the states that are stable or nearly so in a larger supercell, of 96 atoms whose images lie 13.5 Å apart, and corrected them likewise. That changed their energies by +0.23 eV at +1, +0.13 eV at 0 and +0.17 eV at −1. In that cell they and the perfect crystal were last relaxed with four k-points in place of one, which by itself changed their energies by up to 0.09 eV. HSE06 wasn't run in that cell, and its energies at those charges are given the same changes. A still larger cell might move a level by up to as much again, either way. Any other charge takes the change of the nearest one that was repeated.", "As the Fermi level rises through the gap, the defect's charge goes from +1 to 0, then −1. (+1/0) lies 0.13 eV above the valence-band top and 0.78 eV below the conduction-band bottom. (0/−1) lies 0.76 eV above the valence-band top and 0.15 eV below the conduction-band bottom.", "Counting from the valence-band top, the study from r²SCAN's energies, in HSE06's gap of 0.92 eV on r²SCAN's structure, has (+1/0) at 0.12 eV; (0/−1) at 0.73 eV.", "At a charge of −1, it has 2 Si at 1.64 Å. At a charge of 0, with one unpaired electron and 36% of the atoms' spin on one Si, it has 3 Si at 1.74 to 1.77 Å, and one Si atom has moved 0.7 Å away from it. At a charge of +1, it has 3 Si at 1.71 to 1.78 Å.", "The defect's own relaxation in HSE06 gained 0.01 eV at +1, 0.01 eV at 0, 0.01 eV at −1, 0.01 eV at −2 and 0.01 eV at −3."], "on DD-RSH-CAM": ["Our DFT code then relaxed the perfect cell and five of the defect's structures in DD-RSH-CAM, on the same lattice. The perfect cell's atoms hardly moved. The valence-band top and the gap of 0.86 eV are DD-RSH-CAM's by our DFT code for the crystal's own cell, whose atoms were relaxed likewise, but on a k-mesh and with its symmetry kept. That narrowed the gap by 0.03 eV. DD-RSH-CAM's share of exact exchange falls from 100% at short range to 8% at long range, which is the inverse of the crystal's electronic permittivity, and is half way between at 0.4 Å.", "At each structure's end our DFT code searched for a lower electronic state, with the net spin free. The atoms were held in that search, so it can miss a state that is lower only once they have moved. For the states that count it found none more than 0.03 eV lower.", "With r²SCAN, VASP also relaxed the states that are stable or nearly so in a larger supercell, of 96 atoms whose images lie 13.5 Å apart, and corrected them likewise. That changed their energies by +0.23 eV at +1, +0.13 eV at 0 and +0.17 eV at −1. In that cell they and the perfect crystal were last relaxed with four k-points in place of one, which by itself changed their energies by up to 0.09 eV. DD-RSH-CAM wasn't run in that cell, and its energies at those charges are given the same changes. A still larger cell might move a level by up to as much again, either way. Any other charge takes the change of the nearest one that was repeated.", "As the Fermi level rises through the gap, the defect's charge goes from +1 to 0, then −1. (+1/0) lies 0.08 eV above the valence-band top and 0.78 eV below the conduction-band bottom. (0/−1) lies 0.79 eV above the valence-band top and 0.07 eV below the conduction-band bottom.", "Counting from the valence-band top, the study from r²SCAN's energies, in HSE06's gap of 0.9 eV, has (+1/0) at 0.12 eV; (0/−1) at 0.73 eV. That puts (+1/0) 0.80 eV and (0/−1) 0.19 eV below HSE06's conduction-band bottom.", "At a charge of −1, it has 2 Si at 1.64 Å. At a charge of 0, with one unpaired electron and 34% of the atoms' spin on one Si, it has 3 Si at 1.74 to 1.77 Å, and one Si atom has moved 0.7 Å away from it. At a charge of +1, it has 3 Si at 1.71 to 1.78 Å.", "The defect's own relaxation in DD-RSH-CAM gained 0.02 eV at +1, 0.02 eV at 0, 0.01 eV at −1, 0.01 eV at −2 and 0.02 eV at −3.", "The level (+1/0) lies so near the valence-band top that the charge +1 may not be stable. The level (0/−1) lies so near the conduction-band bottom that the charge −1 may not be stable."]}, "run_times": ["HSE06 single point, with a search for lower states, in our DFT code (48 atoms): 356 s on 8 vCPUs (Intel Xeon).", "HSE06 relaxation, with a search for lower states, in our DFT code, 6 runs (48 to 49 atoms): 87 to 652 s each on 8 vCPUs (Intel Xeon).", "HSE06 band edges of the host in our DFT code, 2 runs (4 atoms): 6 to 40 s each on 16 vCPUs (AMD EPYC, Intel Xeon).", "HSE06 relaxation of the host's own cell in our DFT code (4 atoms): 11 s on 8 vCPUs (Intel Xeon).", "DD-RSH-CAM single point, with a search for lower states, in our DFT code (48 atoms): 415 s on 8 vCPUs (Intel Xeon).", "DD-RSH-CAM relaxation, with a search for lower states, in our DFT code, 6 runs (48 to 49 atoms): 77 to 598 s each on 8 vCPUs (AMD EPYC, Intel Xeon).", "DD-RSH-CAM band edges of the host in our DFT code, 2 runs (4 atoms): 8 to 51 s each on 16 vCPUs (AMD EPYC, Intel Xeon).", "DD-RSH-CAM relaxation of the host's own cell in our DFT code (4 atoms): 11 s on 8 vCPUs (AMD EPYC).", "HSE06 single point of a reference in our DFT code (2 atoms): 8 s on 8 vCPUs (AMD EPYC).", "r²SCAN single point, with a search for lower states, in our DFT code, 4 runs (48 to 49 atoms): 45 to 112 s each on 8 vCPUs (AMD EPYC, Intel Xeon).", "r²SCAN single point of a reference in our DFT code (2 atoms): 3 s on 8 vCPUs (AMD EPYC).", "G₀W₀ of the host in our DFT code (4 atoms): 12 s on 16 vCPUs (Intel Xeon).", "G₀W₀ of a doped supercell in our DFT code, 2 runs (49 atoms): 72 to 75 s each on 16 vCPUs (Intel Xeon)."]}